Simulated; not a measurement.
{"series": "Capture at the (+1/0) level of interstitial Mn, in several hosts", "what_changes": "the host", "about": "These values are gathered from the members' own records, and the series may have further members that aren't given here. A pair of members is compared in the methods that have both. The methods disagree on it if two put it in opposite orders, each by more than any stated margin, and it's otherwise too close to tell if one is within that margin. Signs are counted likewise. A percentage is null where the mean size is within the margin. Agreement between methods doesn't show that they're right.", "quantities": [{"quantity": "the level above the valence band, in eV", "methods_and_checks": ["DFT, in supercells of 120 to 224 sites, with the screened hybrid HSE06, r²SCAN with 1/ε∞ of exact exchange (DD-r²SCAN), the middle-range hybrid HISS and plain r²SCAN. Each has its own band edges and its own curves, along the line between the two charges' minima. A small v is a vacancy. HSE06's levels passed their lab check, missing 55 measured ones, mostly in Si, Ge and GaN, by 0.13 eV on average (10% of the gap), while HISS's and r²SCAN's failed it. HSE06's differences within a host missed by 0.14 eV, nearly their own mean size, its only three in oxides were about 0.4 eV too shallow, and no gate oxide or silicon nitride was checked."], "members": [{"member": "Mn_i in SiGe, ordered as zinc blende (the real alloy is random)", "note": "Its own record has further notes. It's outside the gap in HISS.", "HSE06": 0.99, "DD-r²SCAN": 0.81, "HISS": 1.36, "r²SCAN": 0.5}, {"member": "Mn_i in silicon", "note": "Its own record has further notes.", "HSE06": 0.97, "DD-r²SCAN": 0.82, "HISS": 1.35, "r²SCAN": 0.47}], "agreement": {"margin": 0.03, "all methods": {"on_each_member's_sign": {"agree": 2, "disagree": 0}, "on_each_pair's_order": {"agree": 0, "disagree": 0, "too_close_to_tell": 1}}, "DD-r²SCAN against HSE06": {"on_each_member's_sign": {"agree": 2, "disagree": 0}, "on_each_pair's_order": {"agree": 0, "disagree": 0, "too_close_to_tell": 1}, "mean_difference": -0.165, "mean_absolute_difference_as_percent_of_the_mean_size": 16.8, "mean_absolute_difference_in_changes_between_members_as_percent_of_their_mean_size": null}, "HISS against HSE06": {"on_each_member's_sign": {"agree": 2, "disagree": 0}, "on_each_pair's_order": {"agree": 0, "disagree": 0, "too_close_to_tell": 1}, "mean_difference": 0.375, "mean_absolute_difference_as_percent_of_the_mean_size": 38.3, "mean_absolute_difference_in_changes_between_members_as_percent_of_their_mean_size": null}, "r²SCAN against HSE06": {"on_each_member's_sign": {"agree": 2, "disagree": 0}, "on_each_pair's_order": {"agree": 0, "disagree": 0, "too_close_to_tell": 1}, "mean_difference": -0.495, "mean_absolute_difference_as_percent_of_the_mean_size": 50.5, "mean_absolute_difference_in_changes_between_members_as_percent_of_their_mean_size": null}}}, {"quantity": "the mean of the two charges' relaxation energies, in eV", "methods_and_checks": ["DFT, in supercells of 120 to 224 sites, with the screened hybrid HSE06, r²SCAN with 1/ε∞ of exact exchange (DD-r²SCAN), the middle-range hybrid HISS and plain r²SCAN. Each has its own band edges and its own curves, along the line between the two charges' minima. A small v is a vacancy. These missed their lab check: 20 in HSE06, mostly in GaN, were too large by 0.17 eV on average (53% of their mean), as an offset and not a factor, though changes within a host were good to 28%."], "members": [{"member": "Mn_i in SiGe, ordered as zinc blende (the real alloy is random)", "note": "Its own record has further notes. HISS's rests on an extended curve.", "HSE06": 0.09, "DD-r²SCAN": 0.1, "HISS": 0.1, "r²SCAN": 0.08}, {"member": "Mn_i in silicon", "note": "Its own record has further notes. HISS's rests on an extended curve.", "HSE06": 0.07, "DD-r²SCAN": 0.08, "HISS": 0.06, "r²SCAN": 0.07}], "agreement": {"margin": 0.03, "all methods": {"on_each_member's_sign": {"agree": 2, "disagree": 0}, "on_each_pair's_order": {"agree": 0, "disagree": 0, "too_close_to_tell": 1}}, "DD-r²SCAN against HSE06": {"on_each_member's_sign": {"agree": 2, "disagree": 0}, "on_each_pair's_order": {"agree": 0, "disagree": 0, "too_close_to_tell": 1}, "mean_difference": 0.01, "mean_absolute_difference_as_percent_of_the_mean_size": 12.5, "mean_absolute_difference_in_changes_between_members_as_percent_of_their_mean_size": null}, "HISS against HSE06": {"on_each_member's_sign": {"agree": 2, "disagree": 0}, "on_each_pair's_order": {"agree": 0, "disagree": 0, "too_close_to_tell": 1}, "mean_difference": 0.0, "mean_absolute_difference_as_percent_of_the_mean_size": 12.5, "mean_absolute_difference_in_changes_between_members_as_percent_of_their_mean_size": null}, "r²SCAN against HSE06": {"on_each_member's_sign": {"agree": 2, "disagree": 0}, "on_each_pair's_order": {"agree": 0, "disagree": 0, "too_close_to_tell": 1}, "mean_difference": -0.005, "mean_absolute_difference_as_percent_of_the_mean_size": 6.2, "mean_absolute_difference_in_changes_between_members_as_percent_of_their_mean_size": null}}}, {"quantity": "the classical barrier to capturing an electron, in eV, where the level is in the gap and the curves give one under 2.5", "methods_and_checks": ["DFT, in supercells of 120 to 224 sites, with the screened hybrid HSE06, r²SCAN with 1/ε∞ of exact exchange (DD-r²SCAN), the middle-range hybrid HISS and plain r²SCAN. Each has its own band edges and its own curves, along the line between the two charges' minima. A small v is a vacancy. These missed their lab check: half of 16 in HSE06 were 0.12 to 2.3 eV where the measured activation energy is under 0.09, so a high one doesn't show that the real capture is slow."], "members": [{"member": "Mn_i in SiGe, ordered as zinc blende (the real alloy is random)", "note": "Its own record has further notes. HSE06's, DD-r²SCAN's and r²SCAN's rest on an extended curve.", "HSE06": 0.0}, {"member": "Mn_i in silicon", "note": "Its own record has further notes. HSE06's, DD-r²SCAN's, HISS's and r²SCAN's rest on an extended curve.", "HSE06": 0.05, "HISS": 0.0}]}, {"quantity": "the classical barrier to capturing a hole, in eV, where the level is in the gap and the curves give one under 2.5", "methods_and_checks": ["DFT, in supercells of 120 to 224 sites, with the screened hybrid HSE06, r²SCAN with 1/ε∞ of exact exchange (DD-r²SCAN), the middle-range hybrid HISS and plain r²SCAN. Each has its own band edges and its own curves, along the line between the two charges' minima. A small v is a vacancy. These missed their lab check: half of 16 in HSE06 were 0.12 to 2.3 eV where the measured activation energy is under 0.09, so a high one doesn't show that the real capture is slow."], "members": [{"member": "Mn_i in SiGe, ordered as zinc blende (the real alloy is random)", "note": "Its own record has further notes. HSE06's is over 2.5. DD-r²SCAN's and r²SCAN's rest on an extended curve."}, {"member": "Mn_i in silicon", "note": "Its own record has further notes. HSE06's is over 2.5. DD-r²SCAN's and r²SCAN's rest on an extended curve."}]}]}